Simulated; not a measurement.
{"formula": "La7Ru2Ge2", "space_group": "Imm2", "property": "relaxed structure and formation energy", "method": {"name": "r²SCAN", "program": "dft", "known_error": "On alloys and other crystals with few anions or none in our tests, it missed measured formation enthalpies by 0.05 eV per atom and volumes by 1.5% on average. Its competing phases and elements may have used any of our builds. Put on one zero, their energies agreed within 0.13 meV per atom in nine of ten, but about one magnetic run in fifty ended in another state."}, "notes": ["A learned potential took the relaxation's first steps, and DFT finished it. No distortion of lower symmetry was looked for, except any that an order of spins or orbitals brings, so the crystal may be unstable against one.", "The hull is built from a list of measured and predicted phases of these elements, in the same method. Most of those were relaxed by a learned potential and then loosely by DFT, which in a few left the potential's cell as it was.", "In our tests the cohesive energies of 22 transition metals missed by 0.4 eV per atom on average, and a compound carries its elements' errors in proportion.", "The states at the Fermi level are averaged over about 0.1 eV.", "A label such as La1 counts that element's sites, in the structure's order.", "The formation energy is relative to double hcp La, hcp Ru and diamond Ge.", "Our list of phases has no other structure of this formula, so none was compared."], "values": {"formation_energy_eV_per_atom": -0.518, "energy_above_hull_meV_per_atom": 97, "cohesive_energy_eV_per_atom": 4.87, "band_gap_eV": 0.0, "states_at_fermi_level_per_eV_per_atom": 0.86, "unenhanced_sommerfeld_coefficient_mJ_per_K2_per_mol_of_atoms": 2.03, "density_g_per_cm3": 6.98, "volume_Å3_per_atom": 28.54, "magnetic_order": "none", "dimensions_of_bonding": 3, "is_polar": true, "nearest_neighbours_Å": {"La–Ru": 2.65, "La–Ge": 3.07}, "neighbours": {"La1": "3 Ru (2 at 2.92 and 1 at 3.22 Å), 2 Ge at 3.42 Å and 8 La (4 at 3.73 and 4 at 3.90 Å)", "La2": "3 Ru (1 at 2.97 and 2 at 3.40 Å), 6 La (1 at 3.05 and 5 at 3.52 to 3.92 Å) and 2 Ge at 3.27 Å", "La3": "1 Ru at 2.65 Å, 3 Ge (2 at 3.07 and 1 at 3.16 Å) and 7 La at 3.52 to 3.92 Å", "La4": "2 Ru at 2.92 Å (99° apart), 3 Ge (1 at 3.43 and 2 at 3.46 Å) and 7 La at 3.61 to 3.90 Å", "Ru1": "7 La (4 at 2.92, 2 at 2.97 and 1 at 3.22 Å)", "Ru2": "8 La (2 at 2.65, 2 at 2.92 and 4 at 3.40 Å)", "Ge": "9 La at 3.07 to 3.46 Å"}, "lowest_mixture_of_other_formulas": [{"formula": "La5RuGe2", "space_group": "Pnma", "share_of_atoms": 0.727, "formation_energy_eV_per_atom": -0.726, "structure_is_by_analogy": true}, {"formula": "La2Ru", "space_group": "Pnma", "share_of_atoms": 0.273, "formation_energy_eV_per_atom": -0.319, "structure_is_from": "OQMD"}], "energy_above_that_mixture_meV_per_atom": 97}, "structure": {"cell": {"a": 4.447, "b": 14.524, "c": 9.721}, "sites": [["La", "2a", 0, 0, 0], ["La", "4d", 0, 0.105, 0.4072], ["La", "4d", 0, 0.3201, 0.6499], ["La", "4d", 0, 0.3759, 0.2268], ["Ru", "2a", 0, 0, 0.6689], ["Ru", "2b", 0, 0.5, 0.6945], ["Ge", "4d", 0, 0.2325, 0.947]], "relaxed_in": "r²SCAN", "before_relaxation": {"source": "a calculated one from the Alexandria database", "space_group": "Imm2", "cell": {"a": 4.426, "b": 14.674, "c": 9.702}, "sites": [["La", "2a", 0, 0, 0], ["La", "4d", 0, 0.1053, 0.4052], ["La", "4d", 0, 0.3194, 0.645], ["La", "4d", 0, 0.3753, 0.2262], ["Ru", "2a", 0, 0, 0.6704], ["Ru", "2b", 0, 0.5, 0.6985], ["Ge", "4d", 0, 0.2325, 0.9415]]}}, "notes_on_the_results": {"notes": ["No lower state came from starting with parallel or opposed spins."]}, "run_times": {"relaxation_and_ground_state": ["The learned potential PET-MAD, first guess at the structure, which DFT may not use (11 atoms): 13 s on 4 vCPUs (AMD EPYC).", "r²SCAN single point, 17 runs (11 atoms): from 26 s (128 k-points, light settings) to 2.3 min (128 k-points, spin-polarised, light settings) on 4 vCPUs, summing to 20 min.", "r²SCAN single point, 4 runs (11 atoms, 128 k-points, spin-polarised, light settings): 15 to 53 s each on 16 vCPUs, summing to 2.5 min.", "r²SCAN relaxation (11 atoms, 135 k-points, 7 steps): 43 s on 16 vCPUs (Intel Xeon).", "r²SCAN single point with band energies (11 atoms, 135 k-points, bands at 148 k-points): 29 s on 16 vCPUs (AMD EPYC).", "Together these used 2.3 vCPU-hours."]}}